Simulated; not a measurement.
{"material": "amorphous Na₂Si₂O₅", "defect": "V in place of Si", "method": "These results are calculated by density functional theory, in the hybrid HSE06 unless a key names another functional. The film is modelled by 6 periodic cells, with no surface, which were chosen from 8 for a low energy, a wide gap and few dangling bonds. First the learned potential PET-MAD-S 1.6 quenched them from the melt at about 70 K/ps, with springs to keep hot anions from pairing. r²SCAN then aged each by keeping whichever of over 100 local disturbances lowered it, and r²SCAN+rVV10 relaxed it to zero stress. Plain r²SCAN then relaxed its atoms once more. Each site is a random Si atom of a cell. The film only relaxes about the defect, and isn't melted or annealed with it, so an impurity that was there during growth may be bonded otherwise. Our plane-wave PAW DFT code relaxed each charge at fixed volume and spin, first in r²SCAN (500 eV) from distorted starts and from the neighbouring charges' structures, and then in HSE06 (450 eV) from the best of those, at the k-point (¼, ¼, ¼), with Γ too for the band edges. Spin–orbit coupling and zero-point motion are left out. Charged cells have Kumagai and Oba's correction, and vertical levels that of Gake et al., both in our own code, with the film's dielectric constants from perturbation theory in r²SCAN, at Γ in one to three of its cells.", "known_error": "In our tests, mostly on vacancies, H and main-group guests in oxides and nitrides, a site's thermodynamic level in HSE06 moved by 0.05 eV in VASP at the same structures (root mean square), by 0.2 in a cell four times as large, and by 0.2 with 60% more starts, which moved a mean of six sites by 0.1. Most hardly moved, and a few by 1 eV or more. Those starts moved HSE06's vertical levels by 0.4 eV, and formation energies in both HSE06 and r²SCAN by 0.2, apart from two sites in Si₃N₄. Where we compared them, HSE06's gaps of such cells lay from about 1.5 eV under measured ones (SiO₂ and AlN) to about 1 over (Nb₂O₅), so whether a level near an edge is in a real film's gap isn't settled.", "check_against_measurements": "In HSE06, eleven vertical levels in amorphous oxides were 0.9 eV from measured absorption, photoemission and detrapping energies (root mean square), which misses our bar of 0.6, though an absorption also has the attraction that these leave out. The error in a change was 1.2 eV, against 2.1 for predicting none. HSE06's thermodynamic levels in two silicate glasses failed against redox potentials in melts: under 80% of pairs were in order, and changes were worse than predicting none. A melt compensates each charge and these cells don't, and the errors follow the defect's charge, by about 1 eV for each unit.", "warnings": ["Some of these results are doubtful; see the notes after them."], "definitions": "A level is the Fermi level at which two relaxed charges are equal in energy, whatever barrier lies between them. A vertical level keeps the atoms of its first charge, and has no attraction between electron and hole. Each method's edges are its own highest filled and lowest empty levels of the same cell with nothing added. They can be tail states, and they and the film's own traps can lie on the miscoordinated atoms that a fast quench leaves. U is the level at which a charge gains an electron less that at which it loses one. It is given only at sites where every carrier is on or beside the defect, and the spin on the V changes in both steps with no bond between anions made or broken, so its mean needn't be the difference of the mean levels. A carrier counts as spread if under about half of it lies in a sphere of 15 atoms' volume. So small a cell can't hold a shallow, hydrogen-like state. A state with no unpaired electron is spin-restricted. Each method has its own state of each charge, which is the lowest that it found, except that one with a spread carrier has to be 0.7 eV lower to count, and one with a carrier trapped elsewhere 0.5 eV. Charges that weren't tried can be lower, as the film itself can trap further carriers. A bond is any contact within 0.45 Å of the covalent radii's sum that no third atom bridges at over 80°. Formation energies have the Fermi level at the method's own valence edge, and exchange atoms with bcc V and Si. They leave out what the glass itself gained, where undoing the defect shows a gain. If the V held all the change, its formal valence would be the charge plus 4. An atom's spin or share is that in its Voronoi cell.", "charges_tried": ["+1", "0", "−1", "−2"], "site": "5 of 6", "place_angstrom": [6.2, 2.26, 6.38], "bonds_of_the_Si_that_was_there_in_r2scan": "O at 1.58, O at 1.59, O at 1.68, O at 1.70 Å", "the_host_cells_atoms_by_number_of_bonds_in_r2scan": {"Na": {"4": 4, "5": 4, "6": 7, "7": 8, "8": 1}, "O": {"2": 10, "3": 20, "4": 20, "5": 10}, "Si": {"4": 24}}, "structure_before_relaxing_made_from_the_r2scan_host": {"lattice_angstrom": [[11.212, -0.174, -0.111], [-0.174, 11.132, -0.11], [-0.104, -0.102, 11.555]], "positions_angstrom": {"Na1": [5.94, 5.86, 9.3], "Na2": [10.01, -0.59, 6.65], "Na3": [0.56, 1.41, 0.38], "Na4": [5.95, 2.72, 0.68], "Na5": [5.17, 10.61, 11.27], "Na6": [7.38, 10.45, 8.35], "Na7": [8.25, 3.86, 3.5], "Na8": [10.91, 2.55, 9.47], "Na9": [0.76, 2.97, 3.65], "Na10": [5.43, 1.83, 3.55], "Na11": [8.13, 2.51, 9.4], "Na12": [5.4, 10.35, 6.23], "Na13": [8.38, 7.71, 6.87], "Na14": [1.48, 0.64, 8.6], "Na15": [8.56, 4.78, 6.8], "Na16": [3.31, 1.58, 1.9], "Na17": [5.76, 4.84, 4.93], "Na18": [10.99, 8.28, 4.34], "Na19": [9.06, 1.98, 5.28], "Na20": [9.24, 8.08, 0.28], "Na21": [-0.02, 8.02, 7.73], "Na22": [9.86, 3.54, 1.07], "Na23": [5.65, 1.25, 9.35], "Na24": [0.66, 6.66, 2.1], "O25": [3.17, 3.91, 11.18], "O26": [2.57, 6.58, 6.41], "O27": [7.31, 0.43, 10.59], "O28": [9.7, 2.12, 3.0], "O29": [1.32, 7.76, 11.15], "O30": [1.67, 10.01, 3.16], "O31": [2.75, 5.51, 1.7], "O32": [1.43, 10.31, 0.61], "O33": [3.87, 5.18, 8.21], "O34": [4.8, 1.42, 5.91], "O35": [0.56, 9.72, 6.09], "O36": [3.93, 7.71, 8.44], "O37": [6.63, 3.94, 10.42], "O38": [5.19, 6.34, 2.39], "O39": [8.74, 8.36, 4.24], "O40": [8.8, 5.43, 11.05], "O41": [10.51, 6.59, 9.66], "O42": [10.92, 8.49, 1.85], "O43": [4.18, 1.45, 11.22], "O44": [11.08, 0.05, 2.23], "O45": [7.02, 1.46, 7.47], "O46": [3.9, 2.65, 8.93], "O47": [2.29, 0.75, 6.46], "O48": [0.99, 5.36, 4.54], "O49": [5.09, 10.11, 8.6], "O50": [9.41, 9.13, 8.32], "O51": [9.46, 10.24, 10.78], "O52": [5.24, 0.06, 2.09], "O53": [4.67, 3.7, 2.48], "O54": [6.48, 9.72, 3.7], "O55": [3.18, 9.71, 5.28], "O56": [9.57, 1.74, 11.24], "O57": [10.0, 3.96, 5.19], "O58": [3.08, 9.49, 10.27], "O59": [3.02, 3.25, 6.51], "O60": [7.77, 7.07, 2.26], "O61": [7.65, 9.91, 6.03], "O62": [6.52, 6.37, 0.09], "O63": [5.96, 8.68, 1.29], "O64": [2.07, 7.62, 4.05], "O65": [4.12, 8.91, 3.0], "O66": [9.91, 6.08, 3.5], "O67": [0.9, 5.25, 11.29], "O68": [10.46, 6.55, 6.01], "O69": [2.55, 9.81, 7.79], "O70": [5.55, 3.65, 7.07], "O71": [6.93, 2.74, 5.05], "O72": [2.85, 1.95, 4.12], "O73": [8.38, 11.28, 1.34], "O74": [10.45, 0.46, 8.64], "O75": [9.62, 4.17, 8.8], "O76": [8.04, 6.27, 8.56], "O77": [0.51, 9.8, 9.68], "O78": [1.26, 3.33, 1.41], "O79": [1.65, 6.43, 8.89], "O80": [1.7, 1.97, 10.23], "O81": [3.62, 5.48, 4.21], "O82": [7.58, 6.01, 4.78], "O83": [7.64, 4.21, 1.4], "O84": [8.9, 10.93, 3.93], "Si85": [7.44, 4.92, -0.01], "Si86": [7.9, 9.74, 4.49], "Si87": [4.05, 3.66, 7.7], "Si88": [3.75, 9.32, 8.77], "Si89": [2.97, 6.49, 7.97], "Si90": [9.57, 0.59, 2.65], "Si91": [2.33, 6.21, 4.84], "Si92": [2.79, 9.08, 3.84], "Si93": [6.32, 7.09, 1.52], "Si94": [2.07, 4.43, 0.63], "Si95": [4.09, 5.16, 2.61], "Si96": [9.17, 5.56, 9.43], "Si97": [5.42, 9.74, 2.46], "Si98": [10.14, 10.17, 9.26], "Si99": [0.54, 9.99, 1.97], "Si100": [1.55, 9.34, 10.81], "Si101": [3.21, 1.85, 5.64], "Si102": [0.79, 6.5, 10.28], "Si103": [3.2, 2.42, 10.44], "Si104": [2.01, 10.25, 6.31], "Si105": [8.69, 0.42, 11.39], "Si106": [10.59, 5.4, 4.93], "Si107": [8.43, 6.82, 3.73], "V108": [6.2, 2.26, 6.38]}}, "gap_in_hse06_ev": 5.03, "gap_in_r2scan_ev": 3.93, "levels": [{"charges": "+1/0", "above_valence_edge_in_hse06_ev": 1.66, "below_conduction_edge_in_hse06_ev": 3.37, "above_valence_edge_in_r2scan_ev": 1.16}, {"charges": "0/−1", "above_valence_edge_in_hse06_ev": 4.16, "below_conduction_edge_in_hse06_ev": 0.87, "above_valence_edge_in_r2scan_ev": 3.54}, {"charges": "−1/−2", "above_valence_edge_in_hse06_ev": 4.67, "below_conduction_edge_in_hse06_ev": 0.35, "above_valence_edge_in_r2scan_ev": 3.57}], "vertical_levels": [{"from_charge": "+1", "to_charge": "0", "above_valence_edge_in_hse06_ev": 3.19, "below_conduction_edge_in_hse06_ev": 1.84}, {"from_charge": "0", "to_charge": "+1", "above_valence_edge_in_hse06_ev": 0.12, "below_conduction_edge_in_hse06_ev": 4.91}, {"from_charge": "0", "to_charge": "−1", "above_valence_edge_in_hse06_ev": 5.67, "below_conduction_edge_in_hse06_ev": -0.64, "notes_on_hse06": ["Here it lies within the conduction band."]}, {"from_charge": "−1", "to_charge": "0", "above_valence_edge_in_hse06_ev": 2.62, "below_conduction_edge_in_hse06_ev": 2.41}, {"from_charge": "−2", "to_charge": "−1", "above_valence_edge_in_hse06_ev": 1.42, "below_conduction_edge_in_hse06_ev": 3.61}], "u_by_charge_in_hse06_ev": {"0": 2.5, "−1": 0.52}, "states_in_hse06": [{"charge": "+1", "unpaired_electrons": 0, "lowest_of_the_charges_tried_at_fermi_levels": "below 1.66 eV", "formation_energy_in_r2scan_ev": 0.27, "correction_included_in_hse06_ev": 0.36, "bonds_of_the_added_V": "O at 1.62, O at 1.64, O at 1.78, O at 1.78 Å", "unpaired_electrons_tried_in_either_method": [0], "starts": {"HSE06": 1, "r²SCAN": 7}, "largest_force_ev_per_angstrom": 0.031, "relaxed_positions_of_atoms_that_moved_over_0.15_angstrom": {"Na4": [5.76, 2.97, 0.69], "Na6": [7.37, 10.22, 8.45], "Na10": [5.3, 1.82, 3.47], "Na11": [8.14, 2.58, 9.56], "Na12": [5.34, 10.08, 6.13], "Na16": [3.18, 1.24, 1.84], "Na19": [9.31, 1.95, 5.22], "O53": [4.74, 3.79, 2.63], "O71": [7.07, 2.56, 5.02]}}, {"charge": "0", "unpaired_electrons": 1, "carriers": "on or beside the defect", "lowest_of_the_charges_tried_at_fermi_levels": "above 1.66 eV and below 4.16 eV", "formation_energy_in_r2scan_ev": 1.43, "bonds_of_the_added_V": "O at 1.67, O at 1.69, O at 1.89, O at 1.91 Å", "atoms_with_most_spin": [{"atom": "V108", "spin": 0.95}], "unpaired_electrons_tried_in_either_method": [1], "starts": {"HSE06": 1, "r²SCAN": 9}, "largest_force_ev_per_angstrom": 0.04, "relaxed_positions_of_atoms_that_moved_over_0.15_angstrom": {"Na4": [6.02, 2.65, 0.84], "Na11": [8.36, 2.54, 9.46], "Na12": [5.31, 10.23, 6.19], "Na19": [9.23, 1.98, 5.24], "Na23": [5.87, 1.75, 9.58], "O34": [4.71, 1.3, 5.93], "O45": [7.26, 1.56, 7.63], "O47": [2.15, 0.74, 6.39], "O71": [7.03, 2.64, 4.93], "V108": [6.33, 2.18, 6.4]}}, {"charge": "−1", "unpaired_electrons": 2, "carriers": "on or beside the defect", "lowest_of_the_charges_tried_at_fermi_levels": "above 4.16 eV and below 4.67 eV", "formation_energy_in_r2scan_ev": 4.97, "correction_included_in_hse06_ev": 0.23, "bonds_of_the_added_V": "O at 1.76, O at 1.80, O at 1.98, O at 1.99 Å", "atoms_with_most_spin": [{"atom": "V108", "spin": 1.79}], "other_minima": [{"uncorrected_energy_over_this_in_hse06_ev": 0.64, "unpaired_electrons": 0}], "unpaired_electrons_tried_in_either_method": [0, 2], "starts": {"HSE06": 2, "r²SCAN": 17}, "largest_force_ev_per_angstrom": 0.017, "relaxed_positions_of_atoms_that_moved_over_0.15_angstrom": {"Na1": [5.96, 5.54, 9.09], "Na4": [6.08, 2.56, 0.85], "Na8": [11.05, 2.6, 9.54], "Na11": [8.43, 2.49, 9.39], "Na23": [5.93, 1.79, 9.53], "O33": [3.59, 5.13, 8.32], "O34": [4.63, 1.29, 5.9], "O41": [10.44, 6.71, 9.79], "O45": [7.48, 1.55, 7.58], "O47": [2.07, 0.75, 6.35], "O70": [5.44, 3.86, 7.14], "O71": [6.99, 2.78, 4.88], "O75": [9.8, 4.25, 8.89], "O79": [1.48, 6.54, 8.82]}}, {"charge": "−2", "unpaired_electrons": 1, "carriers": "on or beside the defect", "lowest_of_the_charges_tried_at_fermi_levels": "above 4.67 eV", "formation_energy_in_r2scan_ev": 8.54, "correction_included_in_hse06_ev": 0.77, "bonds_of_the_added_V": "O at 1.68, O at 1.69, O at 1.91, Si at 2.50 Å", "atoms_with_most_spin": [{"atom": "V108", "spin": 0.98}], "unpaired_electrons_tried_in_either_method": [1, 3], "starts": {"HSE06": 1, "r²SCAN": 15}, "largest_force_ev_per_angstrom": 0.009, "relaxed_positions_of_atoms_that_moved_over_0.15_angstrom": {"Na1": [5.81, 5.76, 9.5], "Na2": [9.95, -0.86, 6.67], "Na3": [0.62, 1.58, -0.03], "Na4": [5.92, 2.52, 0.86], "Na5": [4.95, 10.75, 11.08], "Na6": [7.22, 10.63, 8.44], "Na8": [12.16, 3.96, 8.32], "Na10": [5.3, 1.83, 3.64], "Na11": [9.19, 2.25, 9.23], "Na12": [5.29, 9.79, 6.17], "Na13": [7.72, 7.72, 7.16], "Na14": [1.22, 0.65, 8.56], "Na15": [8.83, 4.94, 6.76], "Na16": [3.19, 1.73, 1.86], "Na17": [5.8, 5.41, 5.25], "Na21": [0.14, 7.76, 7.79], "Na23": [6.0, 1.96, 9.69], "Na24": [0.76, 6.84, 2.02], "O25": [3.02, 4.09, 11.12], "O26": [2.72, 6.67, 6.26], "O27": [7.21, 0.39, 10.77], "O29": [1.16, 7.79, 11.3], "O30": [1.78, 10.06, 3.03], "O32": [1.31, 10.4, 0.52], "O33": [4.46, 5.25, 7.58], "O34": [4.72, 1.2, 5.9], "O36": [3.83, 7.61, 8.54], "O37": [6.3, 3.88, 10.67], "O38": [5.27, 6.27, 2.27], "O40": [8.77, 4.8, 10.96], "O41": [10.24, 6.6, 10.08], "O42": [10.89, 8.62, 1.93], "O43": [3.97, 1.6, 11.14], "O45": [7.22, 1.74, 7.75], "O46": [4.08, 3.06, 8.96], "O48": [1.14, 5.38, 4.44], "O49": [5.07, 9.98, 8.72], "O50": [9.3, 8.91, 8.32], "O51": [9.28, 10.06, 10.75], "O54": [6.59, 9.77, 3.6], "O56": [9.57, 1.55, 11.36], "O57": [10.2, 3.93, 5.09], "O62": [6.81, 6.38, 0.12], "O64": [2.16, 7.65, 3.89], "O66": [10.04, 6.15, 3.48], "O67": [0.7, 5.33, 11.65], "O68": [10.63, 6.47, 5.97], "O70": [5.31, 7.43, 6.36], "O71": [6.9, 2.9, 5.1], "O73": [8.43, 11.11, 1.43], "O74": [10.21, 0.28, 8.63], "O75": [9.96, 4.28, 8.66], "O76": [7.96, 6.03, 8.67], "O78": [1.36, 3.21, 1.39], "O79": [1.38, 6.2, 9.12], "O80": [1.69, 2.3, 9.78], "O82": [7.8, 5.93, 4.81], "Si85": [7.39, 4.75, 0.08], "Si87": [4.38, 3.61, 7.47], "Si89": [4.1, 6.8, 7.15], "Si91": [2.46, 6.26, 4.73], "Si96": [9.19, 5.42, 9.48], "Si98": [9.98, 9.99, 9.25], "Si102": [0.62, 6.46, 10.45], "Si103": [3.16, 2.67, 10.28], "Si105": [8.63, 0.28, 11.48], "Si106": [10.76, 5.39, 4.84]}}], "notes_on_the_results": {"warnings": ["HSE06 often shares a hole between two O in silica, as at five of our six sites of Al there, where spin resonance finds it on one."]}}